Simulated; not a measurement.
{"formula": "WIr2", "space_group": "Pnma", "property": "orbital make-up of the electronic states", "method": {"name": "r²SCAN, with Löwdin's projections of the states", "program": "our DFT code", "known_error": "In our tests on 61 crystals, our DFT code and VASP agreed within 0.05 eV on a centre and 1 point on a share nine times in ten, but another choice of orbitals often changes a share by 10 to 60% of itself, and typically moves a centre by 0.1 eV, or by 0.3 for an early metal's d and 0.7 for a metal's p."}, "notes": ["Our DFT code projects the states on free atoms' orbitals, made orthogonal by Löwdin's method, and our own script averages over energy, so counts and shares are approximate.", "A shell's centre is the mean energy of the middle 80% of its filled states, over all its element's atoms, and its marks are the means around their 10% and 90% points. Its count includes its share of the bonds, so a formally empty shell has one too.", "Energies are from the Fermi level, and states are counted down to −12 eV, or −17 for W 5d. A shell may have gaps between its marks, so its centre is a mean and needn't be a level. Weight in a distant band can pull a mark far out, and the centre too.", "Densities of states are of both spins, and are converged to about 5%, except beside narrow peaks and in dips. Those at the Fermi level are averaged over about 0.1 eV, so beside a steep edge they take in its tail.", "The rest of the states lies in shells that aren't named, such as most elements' outer s, or in no orbital, as between the atoms. Most metals' empty p shells aren't projected on, so their neighbours' counts and shares take in part of that weight.", "These states are calculated without spin–orbit coupling, which would split Ir 5d and W 5d."], "values": {"filled_shells": {"W 5d": {"electrons_per_atom": 4.9, "centre_eV": -3.6, "lower_mark_eV": -6.8, "upper_mark_eV": -1.1}, "Ir 5d": {"electrons_per_atom": 7.8, "centre_eV": -3.95, "lower_mark_eV": -6.7, "upper_mark_eV": -1.3}}, "states_at_the_fermi_level_per_eV_per_atom": 0.25, "mean_states_per_eV_per_atom_in_ranges_from_the_fermi_level": {"−1.5 to 0 eV": 0.71, "−0.3 to 0 eV": 0.16, "0 to 0.3 eV": 0.52, "0 to 1.5 eV": 0.65}, "shares_at_the_fermi_level_percent": {"Ir 5d": 57, "W 5d": 29, "the rest": 13}, "states_at_the_fermi_level_per_eV_per_atom_of_its_element": {"W 5d": 0.22, "Ir 5d": 0.21}}, "structure": {"cell": {"a": 4.801, "b": 4.381, "c": 8.346}, "sites": [["W", "4c", 0.1703, 0.25, 0.1569], ["Ir", "4c", 0.1571, 0.25, 0.8281], ["Ir", "4c", 0.1666, 0.25, 0.4932]], "relaxed_in": "r²SCAN", "starting_structure": "a calculated one from the Alexandria database"}, "ground_state": {"method": "r²SCAN", "program": "our DFT code", "energy_above_hull_meV_per_atom": 0, "magnetic_order": "none"}, "notes_on_the_results": {"notes": ["Within 1.5 eV of the Fermi level the density of states, per eV and atom and averaged over about 0.1 eV, is highest (1.08) at −1.10 eV. Within 1.5 eV of the Fermi level it is lowest (0.15) at −0.15 eV."]}, "run_times": {"this_property": ["Our DFT code, r²SCAN single point with density of states (12 atoms, 320 k-points, 1,680-point k-mesh for the density of states): 39 s on 16 vCPUs (AMD EPYC)."]}}